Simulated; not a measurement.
{"fragment": "SiH3SiH2", "formula": "Si2H5", "covered_by": "Si*, 18 in the cell, or 15.6 a nm²", "face": "NiSi₂(111)", "about": "Part of a network of reactions for the thermal atomic layer deposition of NiSi2 on itself. The slab was cut from the crystal at rev-vdW-DF2's lattice (a = 5.437 Å), and is 10.9 Å thick, with its lowest 50% of atoms held and Si outermost. In rev-vdW-DF2 it had the lowest surface energy of 18 endings of 9 low-index faces that aren't polar, each in its smallest cell, at chemical potentials midway between those of the film's equilibria with its two neighbouring solids. In rev-vdW-DF2's tests of this slab with Cl, CO and an adatom, a finer k-mesh than the energies' moved an energy of adsorption by up to 0.02 eV (2.5%), a wider cell (where the site was the same) by 0.009 eV (1.1%), and more held layers by 0.01 eV (1.2%), where the percentages are of those energies' mean size.", "method": "Plane-wave PAW DFT in our DFT code. rev-vdW-DF2 made the structures and vibrations, from starts that learned potentials proposed, and r²SCAN+rVV10, optB88-vdW and RPBE are single points on those structures. optB88-vdW is close kin to rev-vdW-DF2, so their agreement shows little. RPBE has no dispersion, so it binds large fragments too weakly, to the slab and to each other. A star marks what is adsorbed. Energies are electronic, with no zero-point energy unless they say so. PET-MAD ran with D3 dispersion. The slab is Ni36Si72, with its lowest 54 atoms held, in a cell of 1.15 nm² by 32.5 Å, with a dipole correction. Its k-mesh is 2×2 shifted for structures and 3×3 shifted for energies, which are extrapolated from a Gaussian smearing of 0.2 eV. Each energy had a search for lower electronic states. rev-vdW-DF2's also tested for a magnet, and the other methods have spin only where it found one. In a bond or a structure the slab's atoms are marked (s) and the layer's (l), and z is from the slab's highest atom under the layer alone. Atoms count as bonded within 1.22 times the sum of their covalent radii plus 0.1 Å, and hollows of different stacking aren't told apart. Wavenumbers are with the slab held still, so by the reduced mass the stretch of a bond to one of its atoms is too low, by up to about half where that atom is much the lighter. The layer is held still too, so the stretch of a heavy atom's bond to one of its light atoms can be several times too low. The layer serves as the surface. Its atoms stay near their places in the lowest arrangement found in which all touch the slab, and none of the slab's moves by over about 1.8 Å. Each energy is taken against that layer alone. Whatever the equation names is added to the whole layer. Whether such a layer would form, or last at a process's temperature, isn't tested here.", "the_layer_alone_in_rev-vdW-DF2": {"copies_by_their_bonds": {"Si to 1 Ni and 3 Si": 9, "Si to 1 Si": 9}, "contacts_of_bonding_length_between_copies": {"Si–Si": 27}}, "known_errors": ["Against 9 binding energies of H, O and small molecules on Ru, Rh and Ir, derived from measurements, the mean absolute error was 0.33 eV (29% of the mean size) in rev-vdW-DF2, 0.49 (43%) in r²SCAN+rVV10, 0.33 (29%) in optB88-vdW and 0.29 (25%) in RPBE. In rev-vdW-DF2, all of them were too strong. RPBE's error is mostly that of NH₃ and two alkanes, which it binds too weakly or not at all. In rev-vdW-DF2, 7 differences between them of over 0.2 eV (0.61 on average) were 25% off, and 100% had the right sign. So rev-vdW-DF2 missed our pass mark (0.2 eV and 25%, with differences under 50% off and 85% right in sign). Trends between faces are barely tested. No measured case had a halogen, a precursor or a large ligand, or was on Mo or a compound.", "That check is of clean faces. Among spectators only two values were checked, water's binding among O on Ru and CO's barrier to burning among O on Rh (with 0.44 of a layer, against the measured 0.5), and the mean absolute error was 0.18 eV (20% of the mean size) in rev-vdW-DF2, 0.33 (37%) in r²SCAN+rVV10, 0.18 (21%) in optB88-vdW and 0.27 (30%) in RPBE. These are too few for a pass.", "A lower arrangement may exist. A fragment that is no step's reactant has seldom had such a start.", "Of 161 random states and tops on covered faces, a search twice as long from another seed found one lower by over 0.1 eV for 29 (18%), by 1.12 eV at most, and only a higher one for 25. It found one for 1 of the 2 that had none.", "In 14 random cases with no spin in the narrower cells, VASP's r²SCAN+rVV10 gave the saddles' heights over their two ends within 0.008 eV of this program's on average (1.0% of their mean size), and 0.04 eV at worst."], "search": "The learned potential PET-MAD relaxed 40 starts, and then 16 changes to the lowest. Another learned potential relaxed the lowest again, with more starts. DFT relaxed 3 of the proposed structures.", "reaction": "2 SiH4(g) → SiH3SiH2* + 1.5 H2(g)", "its_energy_eV": {"covered": {"rev-vdW-DF2": -1.03, "r²SCAN+rVV10": -1.11, "optB88-vdW": -1.25, "RPBE": -0.53, "range": "0.72 eV, 73% of their mean size (0.22 eV without RPBE)", "signs": "agree"}, "clean": {"rev-vdW-DF2": -0.72, "r²SCAN+rVV10": -0.79, "optB88-vdW": -0.75, "RPBE": -0.15}}, "rise_from_the_clean_face_eV": {"rev-vdW-DF2": -0.31, "r²SCAN+rVV10": -0.32, "optB88-vdW": -0.5, "RPBE": -0.39, "range": "0.19 eV, 50% of their mean size (0.19 eV without RPBE)", "signs": "agree"}, "in_rev-vdW-DF2": {"bonded": "Si to 1 Si", "bonded_on_the_clean_face": "Si to 1 Si", "bonds_to_the_slab_Å": {"Si1–Si(l)": [2.35]}, "own_bonds_Å": {"Si1–H2": 1.5, "Si1–H3": 1.5, "Si1–Si4": 2.35, "Si4–H5": 1.5, "Si4–H6": 1.49, "Si4–H7": 1.49}, "bader_charge_e": 0.11, "bader_charges_e": {"Si1": 1.33, "H2": -0.63, "H3": -0.63, "Si4": 1.98, "H5": -0.65, "H6": -0.64, "H7": -0.65}, "work_function_eV": {"the_layer_alone": 4.77, "with_it": 4.37}, "wavenumbers_cm-1": "26 49 62 88 149 274 328 418 477 492 647 656 835 883 903 910 2122 2135 2135 2150 2156", "structure_Å": "Si1 0.00 0.00 5.41; H2 -1.23 0.69 5.92; H3 1.21 0.74 5.90; Si4 0.05 -2.24 6.10; H5 1.27 -2.90 5.53; H6 0.08 -2.35 7.59; H7 -1.16 -2.94 5.58; Si(l) -0.01 0.05 3.07"}, "notes_on_the_results": {"doubts": ["SiH3SiH2* moves an atom of the slab or the layer by 1.4 Å, so it doesn't simply lie on the face as that was cut."]}, "run_times": ["a search for a fragment's layers with the learned potential PET-MAD (129 atoms): 3,088 s on 16 vCPUs (AMD EPYC).", "anneals by molecular dynamics, and relaxations with a learned potential, and not DFT (126 atoms): 99 s on one shared H100.", "relaxations with a learned potential, and not DFT, 2 runs (126 to 133 atoms): 1 to 10 s each on one shared H100.", "rev-vdW-DF2 relaxation of a slab in our DFT code, 5 runs (126 to 133 atoms): 89 to 599 s each on 16 vCPUs (AMD EPYC, Intel Xeon).", "rev-vdW-DF2 single point on a slab in our DFT code, with a search for lower electronic states, 4 runs (126 to 133 atoms): 61 to 525 s each on 16 vCPUs (AMD EPYC, Intel Xeon).", "a search for a fragment's poses with the learned potential PET-MAD (133 atoms): 349 s on 16 vCPUs (AMD EPYC).", "r²SCAN+rVV10 single point on a slab in our DFT code, with a search for lower electronic states, 2 runs (126 to 133 atoms): 257 to 420 s each on 16 vCPUs (AMD EPYC, Intel Xeon).", "optB88-vdW single point on a slab in our DFT code, with a search for lower electronic states, 2 runs (126 to 133 atoms): 94 to 178 s each on 16 vCPUs (Intel Xeon).", "RPBE single point on a slab in our DFT code, with a search for lower electronic states, 2 runs (126 to 133 atoms): 45 to 61 s each on 16 vCPUs (AMD EPYC).", "rev-vdW-DF2 force constants of an adsorbate by finite differences in our DFT code, 2 runs (133 atoms): 431 to 481 s each on 16 vCPUs (AMD EPYC, Intel Xeon)."]}